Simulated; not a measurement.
{"material": "amorphous Zr₂Al₂O₇", "defect": "Mn in place of Zr", "method": "These results are calculated by density functional theory, in the hybrid HSE06 unless a key names another functional. The film is modelled by 6 periodic cells, with no surface, which were chosen from 8 for a low energy and a wide gap. First the learned potential PET-MAD-S 1.6 quenched them from the melt at about 60 K/ps, with springs to keep hot anions from pairing. r²SCAN then aged each by keeping whichever of over 100 local disturbances lowered it, and r²SCAN+rVV10 relaxed it to zero stress. Plain r²SCAN then relaxed its atoms once more. Each site is a random Zr atom of a cell. The film only relaxes about the defect, and isn't melted or annealed with it, so an impurity that was there during growth may be bonded otherwise. Our plane-wave PAW DFT code relaxed each charge at fixed volume and spin, first in r²SCAN (500 eV) from distorted starts and from the neighbouring charges' structures, and then in HSE06 (450 eV) from the best of those, and at some sites also from the bond that two holes make in the cell with nothing added, at Γ. Spin–orbit coupling and zero-point motion are left out. Charged cells have Kumagai and Oba's correction, and vertical levels that of Gake et al., both in our own code, with the film's dielectric constants from perturbation theory in r²SCAN, at Γ in one to three of its cells. A carrier that is trapped away from the defect gets a point charge of its own, even in a neutral cell. Where such a neutral has one pair and no spin, the defect's point charge is shifted by the dipole of the ions' moves. With a distant carrier the correction is rough, and can be off by more than the error stated below.", "known_error": "In our tests, mostly on vacancies, H and main-group guests in oxides and nitrides, a site's thermodynamic level in HSE06 moved by 0.05 eV in VASP at the same structures (root mean square), by 0.2 in a cell four times as large, and by 0.2 with 60% more starts, which moved a mean of six sites by 0.1. Most hardly moved, and a few by 1 eV or more. Those starts moved HSE06's vertical levels by 0.4 eV, and formation energies in both HSE06 and r²SCAN by 0.2, apart from two sites in Si₃N₄. Where we compared them, HSE06's gaps of such cells lay from about 1.5 eV under measured ones (SiO₂ and AlN) to about 1 over (Nb₂O₅), so whether a level near an edge is in a real film's gap isn't settled.", "check_against_measurements": "In HSE06, eleven vertical levels in amorphous oxides were 0.9 eV from measured absorption, photoemission and detrapping energies (root mean square), which misses our bar of 0.6, though an absorption also has the attraction that these leave out. The error in a change was 1.2 eV, against 2.1 for predicting none. HSE06's thermodynamic levels in two silicate glasses failed against redox potentials in melts: under 80% of pairs were in order, and changes were worse than predicting none. A melt compensates each charge and these cells don't, and the errors follow the defect's charge, by about 1 eV for each unit.", "definitions": "A level is the Fermi level at which two relaxed charges are equal in energy, whatever barrier lies between them. A vertical level keeps the atoms of its first charge, and has no attraction between electron and hole. Each method's edges are its own highest filled and lowest empty levels of the same cell with nothing added. They can be tail states, and they and the film's own traps can lie on the miscoordinated atoms that a fast quench leaves. U is the level at which a charge gains an electron less that at which it loses one. It is given only at sites where every carrier is on or beside the defect, and the spin on the Mn changes in both steps with no bond between anions made or broken, so its mean needn't be the difference of the mean levels. A carrier counts as spread if under about half of it lies in a sphere of 15 atoms' volume. So small a cell can't hold a shallow, hydrogen-like state. A state with no unpaired electron is spin-restricted. Each method has its own state of each charge, which is the lowest that it found before any correction, except that one with a spread carrier has to be 0.7 eV lower to count, and one with a carrier trapped elsewhere 0.5 eV. Charges that weren't tried can be lower, as the film itself can trap further carriers. A bond is any contact within 0.45 Å of the covalent radii's sum that no third atom bridges at over 80°. But two cations, or two anions, that have two N or O neighbours in common count as bonded only if they share a filled orbital near the gap. Formation energies have the Fermi level at the method's own valence edge, and exchange atoms with δ-Mn and ω-Zr. They leave out what the glass itself gained, where undoing the defect shows a gain. If the Mn held all the change, its formal valence would be the charge plus 4. An atom's spin or share is that in its Voronoi cell. Where a state lists contacts between the film's cations, two that have an N or O neighbour in common appear only if they share a filled orbital near the gap. A real bond can be missing from that list.", "charges_tried": ["+1", "0", "−1", "−2"], "site": "6 of 6", "place_angstrom": [5.73, 9.27, 1.1], "bonds_of_the_Zr_that_was_there_in_r2scan": "O at 2.08, O at 2.10, O at 2.11, O at 2.18, O at 2.20, O at 2.29, O at 2.45 Å", "the_host_cells_atoms_by_number_of_bonds_in_r2scan": {"Al": {"4": 12, "5": 7, "6": 1}, "O": {"2": 2, "3": 62, "4": 5, "5": 1}, "Zr": {"5": 2, "6": 11, "7": 6, "8": 1}}, "structure_before_relaxing_made_from_the_r2scan_host": {"lattice_angstrom": [[11.048, -0.117, -0.36], [-0.117, 11.041, 0.111], [-0.36, 0.111, 11.042]], "positions_angstrom": {"Al1": [9.02, 8.22, 4.74], "Al2": [2.65, 10.62, 2.35], "Al3": [5.67, 11.03, 6.75], "Al4": [3.94, 6.44, 6.28], "Al5": [9.62, 8.71, 8.34], "Al6": [8.91, 4.61, 0.63], "Al7": [7.13, 10.67, 3.68], "Al8": [0.46, 10.47, 6.82], "Al9": [2.37, 8.99, 0.42], "Al10": [9.7, 0.18, 9.19], "Al11": [9.42, 9.19, 0.56], "Al12": [5.94, 4.72, 7.82], "Al13": [8.61, 5.56, 3.72], "Al14": [2.95, 0.6, 6.79], "Al15": [5.96, 3.73, -0.02], "Al16": [3.17, 3.67, 6.39], "Al17": [4.29, 1.49, 4.34], "Al18": [1.43, 1.29, 10.84], "Al19": [8.94, 4.15, 6.28], "Al20": [6.25, 3.6, 3.49], "O21": [9.26, 1.82, 7.86], "O22": [4.35, 4.64, -0.03], "O23": [7.74, 8.59, 0.64], "O24": [0.22, 1.42, 3.34], "O25": [2.82, 5.28, 5.41], "O26": [0.23, 1.05, 9.61], "O27": [1.49, 5.88, 9.6], "O28": [1.78, 10.68, 0.77], "O29": [10.72, 8.59, 4.51], "O30": [8.55, 9.6, 3.78], "O31": [1.68, 7.55, 1.0], "O32": [3.62, 2.22, 7.44], "O33": [5.72, 3.59, 1.79], "O34": [7.41, 3.96, 7.15], "O35": [0.45, 3.9, 3.93], "O36": [10.13, 4.37, 7.55], "O37": [9.65, 5.37, 5.15], "O38": [1.59, 2.4, 1.07], "O39": [5.91, 9.32, 3.54], "O40": [2.02, 10.0, 6.14], "O41": [4.87, 10.57, 10.47], "O42": [3.09, 2.7, 4.82], "O43": [5.23, 8.0, 10.44], "O44": [5.68, 3.58, 9.15], "O45": [5.26, 7.21, 1.98], "O46": [4.41, 4.82, 7.06], "O47": [6.75, -0.06, 1.81], "O48": [1.39, 3.78, 6.79], "O49": [5.86, 2.08, 4.12], "O50": [8.96, 2.95, 1.48], "O51": [6.36, 1.15, 7.88], "O52": [6.65, 2.02, -0.24], "O53": [7.15, 5.06, 0.29], "O54": [8.7, 8.13, 6.46], "O55": [7.9, 3.97, 3.88], "O56": [1.0, 6.65, 3.8], "O57": [8.74, 3.92, 9.99], "O58": [5.43, 5.19, 3.74], "O59": [5.74, 6.82, 6.0], "O60": [4.36, 0.34, 5.65], "O61": [9.51, 10.76, 1.37], "O62": [3.49, 7.51, 7.73], "O63": [1.48, 9.86, 3.4], "O64": [1.16, 7.09, 6.46], "O65": [2.97, 2.02, 10.27], "O66": [9.52, 2.61, 5.52], "O67": [2.39, 8.85, 9.79], "O68": [6.97, 10.97, 5.52], "O69": [7.81, 7.06, 4.05], "O70": [10.34, 8.38, 1.8], "O71": [2.74, 4.47, 2.14], "O72": [0.64, 3.54, 9.71], "O73": [1.23, 1.02, 7.15], "O74": [7.97, 8.18, 8.98], "O75": [3.69, 7.66, 4.8], "O76": [0.21, 9.27, 8.04], "O77": [6.46, 6.23, 8.55], "O78": [0.48, 5.0, 0.7], "O79": [8.52, 1.05, 3.35], "O80": [5.72, 9.39, 7.47], "O81": [10.39, -0.08, 5.23], "O82": [10.4, 7.07, 8.55], "O83": [3.71, 9.41, 1.6], "O84": [3.69, 10.89, 8.27], "O85": [8.41, 0.96, 10.11], "O86": [9.07, 6.34, 10.84], "O87": [3.33, 1.05, 2.92], "O88": [9.8, 9.58, 10.03], "O89": [9.45, 5.4, 2.22], "O90": [9.04, 10.43, 7.76], "Zr91": [1.86, 2.72, 3.06], "Zr92": [5.63, 7.43, 3.99], "Zr93": [1.75, 8.39, 4.85], "Zr94": [8.14, 1.14, 1.0], "Zr95": [4.26, 9.05, 9.01], "Zr96": [6.95, 7.81, 7.28], "Zr97": [9.71, 2.69, 3.41], "Zr98": [2.29, 4.18, 0.01], "Zr99": [0.23, 2.64, 8.04], "Zr100": [0.19, 6.7, 1.95], "Zr101": [4.57, 1.44, 9.24], "Zr102": [10.38, 5.26, 9.42], "Zr103": [4.54, 5.3, 1.92], "Zr104": [7.62, 2.53, 8.98], "Zr105": [0.82, 5.32, 5.46], "Zr106": [10.43, 10.3, 3.2], "Zr107": [8.82, 0.69, 6.12], "Zr108": [1.4, 7.54, 8.45], "Zr109": [7.1, 7.05, 10.41], "Mn110": [5.73, 9.27, 1.1]}}, "gap_in_hse06_ev": 5.43, "gap_in_r2scan_ev": 4.22, "levels": [{"charges": "+1/0", "above_valence_edge_in_hse06_ev": 0.94, "below_conduction_edge_in_hse06_ev": 4.49, "above_valence_edge_in_r2scan_ev": -0.29, "notes_on_hse06": ["Here a carrier lies mainly on the film's atoms beyond the defect's first neighbours at charge +1, in a trap that the film has anyway or that the defect made."]}, {"charges": "0/−1", "above_valence_edge_in_hse06_ev": 1.51, "below_conduction_edge_in_hse06_ev": 3.93, "above_valence_edge_in_r2scan_ev": 1.31}, {"charges": "−1/−2", "above_valence_edge_in_hse06_ev": 2.75, "below_conduction_edge_in_hse06_ev": 2.68, "above_valence_edge_in_r2scan_ev": 2.35}], "vertical_levels": [{"from_charge": "0", "to_charge": "−1", "above_valence_edge_in_hse06_ev": 3.17, "below_conduction_edge_in_hse06_ev": 2.26}, {"from_charge": "−1", "to_charge": "0", "above_valence_edge_in_hse06_ev": 0.15, "below_conduction_edge_in_hse06_ev": 5.28}, {"from_charge": "−1", "to_charge": "−2", "above_valence_edge_in_hse06_ev": 4.49, "below_conduction_edge_in_hse06_ev": 0.94}, {"from_charge": "−2", "to_charge": "−1", "above_valence_edge_in_hse06_ev": 1.07, "below_conduction_edge_in_hse06_ev": 4.36}], "u_by_charge_in_hse06_ev": {"−1": 1.24}, "states_in_hse06": [{"charge": "+1", "unpaired_electrons": 4, "carriers": "some trapped elsewhere in the film", "lowest_of_the_charges_tried_at_fermi_levels": "below 0.94 eV", "formation_energy_in_r2scan_ev": 6.93, "correction_included_in_hse06_ev": 0.09, "bonds_of_the_added_Mn": "O at 1.93, O at 1.97, O at 1.97, O at 2.06, O at 2.09 Å", "new_bonds_between_anions": ["O32–O73 at 1.47 Å"], "atoms_with_most_spin": [{"atom": "Mn110", "spin": 3.81}], "trapped_pairs": [{"what": "two holes, in a new bond", "mainly_on": [{"atom": "O32", "from_the_added_atom_angstrom": 6.4, "bonds": "O at 1.47, Al at 1.90, Zr at 2.57 Å"}, {"atom": "O73", "from_the_added_atom_angstrom": 6.7, "bonds": "O at 1.47, Al at 1.78, Zr at 2.28 Å"}]}], "other_minima": [{"uncorrected_energy_over_this_in_hse06_ev": 0.24, "unpaired_electrons": 2}, {"uncorrected_energy_over_this_in_hse06_ev": 0.24, "unpaired_electrons": 4}, {"uncorrected_energy_over_this_in_hse06_ev": 0.64, "unpaired_electrons": 4, "carriers": "on or beside the defect"}], "unpaired_electrons_tried_in_either_method": [0, 2, 4], "starts": {"HSE06": 4, "r²SCAN": 18}, "largest_force_ev_per_angstrom": 0.024, "relaxed_positions_of_atoms_that_moved_over_0.15_angstrom": {"Al2": [2.79, 10.58, 2.3], "Al5": [9.68, 8.71, 8.52], "Al8": [0.17, 9.73, 6.47], "Al9": [2.54, 8.95, 0.44], "Al14": [2.94, 0.1, 6.67], "Al16": [3.06, 3.78, 6.26], "O29": [10.74, 8.68, 4.63], "O30": [8.66, 9.79, 3.87], "O32": [3.24, 2.32, 7.46], "O39": [6.06, 9.32, 4.09], "O40": [1.9, 9.85, 6.1], "O41": [4.94, 10.62, 10.33], "O45": [5.2, 7.11, 2.1], "O47": [6.71, -0.27, 1.84], "O48": [1.3, 3.89, 6.73], "O51": [6.22, 1.24, 7.93], "O68": [7.06, 11.17, 5.61], "O69": [7.88, 7.09, 3.89], "O73": [2.03, 1.53, 7.21], "O79": [8.4, 1.14, 3.23], "O81": [10.64, 0.06, 5.38], "O83": [3.92, 9.45, 1.52], "Zr93": [1.85, 8.23, 4.65], "Zr101": [4.62, 1.29, 9.37], "Mn110": [5.89, 9.31, 0.91]}}, {"charge": "0", "unpaired_electrons": 3, "carriers": "on or beside the defect", "lowest_of_the_charges_tried_at_fermi_levels": "above 0.94 eV and below 1.51 eV", "formation_energy_in_r2scan_ev": 6.63, "bonds_of_the_added_Mn": "O at 1.76, O at 1.92, O at 1.92, O at 1.94, O at 1.95 Å", "atoms_with_most_spin": [{"atom": "Mn110", "spin": 2.97}], "other_minima": [{"uncorrected_energy_over_this_in_hse06_ev": 3.18, "unpaired_electrons": 3, "carriers": "some trapped elsewhere in the film"}], "unpaired_electrons_tried_in_either_method": [1, 3], "starts": {"HSE06": 2, "r²SCAN": 11}, "largest_force_ev_per_angstrom": 0.031, "relaxed_positions_of_atoms_that_moved_over_0.15_angstrom": {"Al2": [2.85, 10.55, 2.31], "Al9": [2.55, 8.94, 0.41], "O23": [7.63, 8.7, 0.52], "O39": [5.95, 9.33, 4.03], "O41": [5.11, 10.53, 10.37], "O45": [5.18, 7.1, 2.1], "O47": [6.66, -0.28, 1.75], "O63": [1.63, 9.78, 3.34], "O79": [8.35, 1.09, 3.2], "O83": [4.01, 9.49, 1.4], "Zr103": [4.51, 5.25, 2.06], "Mn110": [5.83, 9.4, 0.72]}}, {"charge": "−1", "unpaired_electrons": 4, "carriers": "on or beside the defect", "lowest_of_the_charges_tried_at_fermi_levels": "above 1.51 eV and below 2.75 eV", "formation_energy_in_r2scan_ev": 7.94, "correction_included_in_hse06_ev": 0.21, "bonds_of_the_added_Mn": "O at 1.93, O at 1.93, O at 2.00, O at 2.07, O at 2.08 Å", "atoms_with_most_spin": [{"atom": "Mn110", "spin": 3.8}], "unpaired_electrons_tried_in_either_method": [0, 2, 4], "starts": {"HSE06": 1, "r²SCAN": 13}, "largest_force_ev_per_angstrom": 0.012, "relaxed_positions_of_atoms_that_moved_over_0.15_angstrom": {"Al2": [2.82, 10.55, 2.32], "Al9": [2.57, 8.93, 0.46], "O39": [5.96, 9.33, 4.03], "O41": [4.93, 10.7, 10.25], "O43": [5.24, 8.15, 10.48], "O45": [5.16, 7.07, 2.11], "O47": [6.71, -0.24, 1.79], "O58": [5.4, 5.09, 3.85], "O68": [7.05, 11.1, 5.55], "O79": [8.4, 1.08, 3.24], "O83": [3.95, 9.45, 1.5], "Zr103": [4.51, 5.23, 2.06], "Mn110": [5.9, 9.39, 0.78]}}, {"charge": "−2", "unpaired_electrons": 5, "carriers": "on or beside the defect", "lowest_of_the_charges_tried_at_fermi_levels": "above 2.75 eV", "formation_energy_in_r2scan_ev": 10.29, "correction_included_in_hse06_ev": 0.65, "bonds_of_the_added_Mn": "O at 2.10, O at 2.12, O at 2.18, O at 2.25, O at 2.32 Å", "atoms_with_most_spin": [{"atom": "Mn110", "spin": 4.67}], "unpaired_electrons_tried_in_either_method": [1, 3, 5], "starts": {"HSE06": 1, "r²SCAN": 12}, "largest_force_ev_per_angstrom": 0.04, "relaxed_positions_of_atoms_that_moved_over_0.15_angstrom": {"O39": [5.94, 9.36, 4.01], "O41": [4.82, 10.69, 10.29], "O43": [5.29, 7.98, 10.24], "O45": [5.18, 7.12, 2.07], "O68": [7.02, 11.12, 5.59], "Mn110": [5.74, 9.37, 0.98]}}]}